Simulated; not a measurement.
{"formula": "Pd8InSi2", "space_group": "C2/m", "property": "relaxed structure and formation energy", "method": {"name": "r²SCAN", "program": "dft", "known_error": "On alloys and other crystals with few anions or none in our tests, it missed measured formation enthalpies by 0.05 eV per atom and volumes by 1.5% on average. Its competing phases and elements may have used any of our builds. Put on one zero, their energies agreed within 0.13 meV per atom in nine of ten, but about one magnetic run in fifty ended in another state."}, "notes": ["A learned potential took the relaxation's first steps, and DFT finished it. No distortion of lower symmetry was looked for, except any that an order of spins or orbitals brings, so the crystal may be unstable against one.", "The hull is built from a list of measured and predicted phases of these elements, in the same method. Most of those were relaxed by a learned potential and then loosely by DFT, which in a few left the potential's cell as it was.", "In our tests the cohesive energies of 22 transition metals missed by 0.4 eV per atom on average, and a compound carries its elements' errors in proportion.", "The states at the Fermi level are averaged over about 0.1 eV.", "A label such as Pd1 counts that element's sites, in the structure's order.", "The formation energy is relative to fcc Pd (ferromagnetic in r²SCAN, unlike the real metal; the moments lower that metal by about 10 meV per Pd atom), tetragonal In and diamond Si.", "Our list of phases has no other structure of this formula, so none was compared."], "structure": {"cell": {"a": 7.326, "b": 10.812, "c": 4.451, "beta": 105.73}, "sites": [["Pd", "4g", 0, 0.2456, 0], ["Pd", "4i", 0.3861, 0, 0.1892], ["Pd", "8j", 0.1975, 0.1292, 0.5889], ["In", "2a", 0, 0, 0], ["Si", "4h", 0, 0.3203, 0.5]], "relaxed_in": "r²SCAN", "before_relaxation": {"source": "a calculated one from the Alexandria database", "space_group": "C2/m", "cell": {"a": 7.407, "b": 10.895, "c": 4.489, "beta": 105.66}, "sites": [["Pd", "4g", 0, 0.246, 0], ["Pd", "4i", 0.3856, 0, 0.1889], ["Pd", "8j", 0.1978, 0.1292, 0.5894], ["In", "2a", 0, 0, 0], ["Si", "4h", 0, 0.3202, 0.5]]}}, "values": {"formation_energy_eV_per_atom": -0.558, "energy_above_hull_meV_per_atom": 53, "cohesive_energy_eV_per_atom": 4.61, "band_gap_eV": 0.0, "states_at_fermi_level_per_eV_per_atom": 0.36, "unenhanced_sommerfeld_coefficient_mJ_per_K2_per_mol_of_atoms": 0.85, "density_g_per_cm3": 10.01, "volume_Å3_per_atom": 15.42, "magnetic_order": "none", "dimensions_of_bonding": 3, "is_polar": false, "nearest_neighbours_Å": {"Pd–Si": 2.37, "Pd–In": 2.66}, "neighbours": {"Pd1": "2 Si at 2.37 Å (140° apart), 1 In at 2.66 Å and 8 Pd (2 at 2.81, 4 at 2.91 and 2 at 3.06 Å)", "Pd2": "2 Si at 2.40 Å (108° apart), 8 Pd at 2.67 to 3.06 Å and 1 In at 2.72 Å", "Pd3": "2 Si at 2.42 and 2.49 Å (108° apart), 8 Pd at 2.79 to 3.00 Å and 2 In at 2.97 and 2.98 Å", "In": "12 Pd at 2.66 to 2.98 Å [cuboctahedron]", "Si": "8 Pd at 2.37 to 2.49 Å [square antiprism]"}, "shortest_distances_of_other_pairs_Å": {"Si–Si": 3.89}, "lowest_mixture_of_other_formulas": [{"formula": "Pd5InSi", "space_group": "P4/mmm", "share_of_atoms": 0.636, "formation_energy_eV_per_atom": -0.613, "structure_is_by_analogy": true}, {"formula": "Pd3Si", "space_group": "Pnma", "share_of_atoms": 0.364, "formation_energy_eV_per_atom": -0.608, "structure_is_from": "the Materials Project"}], "energy_above_that_mixture_meV_per_atom": 53}, "notes_on_the_results": {"notes": ["No lower state came from starting with parallel spins."]}, "run_times": {"relaxation_and_ground_state": ["The learned potential PET-MAD, first guess at the structure, which DFT may not use (11 atoms): 10 s on 4 vCPUs (Intel Xeon).", "r²SCAN single point, 2 runs (11 atoms): 17 s (200 k-points, light settings) and 25 s (75 k-points, spin-polarised) on 4 vCPUs (Intel Xeon).", "r²SCAN single point, 3 runs (11 atoms): from 8 s (200 k-points, spin-polarised, light settings) to 22 s (588 k-points) on 16 vCPUs (Intel Xeon), summing to 41 s.", "r²SCAN relaxation, 2 runs (11 atoms): 10 s (224 k-points, 5 steps) and 34 s (588 k-points, 4 steps) on 16 vCPUs (Intel Xeon).", "r²SCAN single point with band energies (11 atoms, 288 k-points, bands at 382 k-points): 24 s on 16 vCPUs (Intel Xeon).", "Together these used 33 vCPU-minutes."]}}